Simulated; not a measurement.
{"formula": "BaNb2O4", "space_group": "Pbcm", "property": "point defect", "of": {"defect": "Cl on O's site", "site": ["O", "4d", 0.4815, 0.6519, 0.25]}, "method": {"name": "DD-RSH-CAM supercell at one k-point, with the atoms held where r²SCAN left them after a search in PBEsol, and corrected for its size", "program": "VASP 6.6.1, with our DFT code for the band gap and the permittivities, and pydefect 0.10.1 for the correction", "known_error": "Seventeen donors' levels were 0.19 eV from measured ones on average, but the six deeper than 0.1 eV were 0.4 off and the worst 1.7."}, "notes": ["VASP then ran DD-RSH-CAM on four of the defect's structures and on the perfect cell, with the atoms held. Those are the states that were stable in r²SCAN or might become so, and the hybrid hasn't tested any other charge. The valence-band top is the perfect cell's highest level, moved by r²SCAN's step from its k-point to the true top, and the gap of 1.6 eV is DD-RSH-CAM's by our DFT code. DD-RSH-CAM's share of exact exchange falls from 100% at short range to 12% at long range, which is the inverse of the crystal's electronic permittivity, and is half way between at 0.4 Å. Where a band edge is made of d levels whose shell isn't full, DD-RSH-CAM's gap can be far too wide: by 1 to 3 eV in the monoxides from MnO to NiO (Liu et al., 2020, J. Phys.: Condens. Matter 32, 015502). In our tests it is 0.7 eV too wide in TiO₂, whose shell is empty, and in LiCoO₂, whose cobalt has no moment, it is 6.5 eV where HSE06 gives 4.2.", "Only the nearest neighbours are listed, so longer bonds may be left out."], "caution": "Some of these results are doubtful; see the notes after them.", "values": {"host_band_gap_eV": 1.56, "stable_charges": [1, 0, -1], "transition_levels": [{"charges": "+1/0", "above_valence_band_eV": 0.7, "below_conduction_band_eV": 0.86}, {"charges": "0/-1", "above_valence_band_eV": 0.79, "below_conduction_band_eV": 0.77}]}, "structure": {"cell": {"a": 5.12, "b": 13.248, "c": 5.907}, "sites": [["Ba", "4d", 0.2085, 0.0038, 0.25], ["Nb", "4c", 0.3481, 0.25, 0], ["Nb", "4d", 0.1533, 0.748, 0.25], ["O", "4d", 0.4815, 0.6519, 0.25], ["O", "4d", 0.4882, 0.8451, 0.25], ["O", "8e", 0.0127, 0.1513, 0.5045]], "relaxed_in": "r²SCAN", "starting_structure": "a guess, made by putting other elements into another crystal's structure, and relaxing or resizing it with learned potentials"}, "ground_state": {"method": "r²SCAN", "program": "our DFT code", "energy_above_hull_meV_per_atom": 44, "magnetic_order": "none"}, "notes_on_the_results": {"notes": ["Charges from +1 to −1 were calculated, in a supercell of 112 atoms whose images lie 11.8 Å apart. There, at one mean-value k-point, away from Γ, VASP relaxed 14 defect structures with PBEsol, and then, with r²SCAN, the best at each charge that the defect held. A relaxation stops, often at its first step in the second functional, once it is predicted to gain under 4 meV more in the first or 8 meV in the second, and that gain is counted. One that runs out of steps may have up to 50 meV left. The size correction (after Kumagai and Oba) uses a static permittivity of 10.6 to 15.6 by axis. Of three sites it is on the one that is lowest at a charge of +1, by 0.09 and 0.44 eV in PBEsol. Its other charges were started only there, and on another site its levels may differ.", "As the Fermi level rises through the gap, the defect's charge goes from +1 to 0, then −1. (+1/0) lies 0.70 eV above the valence-band top and 0.86 eV below the conduction-band bottom. (0/−1) lies 0.79 eV above the valence-band top and 0.77 eV below the conduction-band bottom.", "Counting from the valence-band top, the study from r²SCAN's energies, in HSE06's gap of 1.5 eV, has (+1/0) at 0.42 eV; (0/−1) at 0.59 eV. That puts (+1/0) 1.04 eV and (0/−1) 0.87 eV below HSE06's conduction-band bottom. That study's energy at a charge of 0 isn't plain r²SCAN's, whose self-interaction tends to spread a carrier. The trapped hole's energy is taken from its orbital, as calculated in the same structure without that carrier.", "At a charge of +1, it has 3 Nb at 2.46 to 2.66 Å, 1 Ba at 2.80 Å and 2 O at 2.89 Å, where O had 3 Nb at 2.11 to 2.15 Å, 1 Ba at 2.52 Å and 3 O at 2.56 to 2.94 Å (of which 1 O is now 3.12 Å away), and lies 0.6 Å off the site. At a charge of 0, with one unpaired electron and 57% of the atoms' spin on two Nb, it has 1 Nb at 2.65 Å, 3 O at 2.77 to 3.00 Å and 4 Ba at 2.79 to 3.15 Å, where O had 3 Nb at 2.11 to 2.15 Å, 1 Ba at 2.52 Å and 3 O at 2.56 to 2.94 Å (of which 2 Nb are now 3.34 Å away and 1 O is now 3.84 Å away), and lies 1.4 Å off the site. At a charge of −1, it has 4 Ba at 2.76 to 3.04 Å, 5 O at 2.79 to 3.26 Å and 1 Nb at 2.89 Å, where O had 3 Nb at 2.11 to 2.15 Å, 1 Ba at 2.52 Å and 3 O at 2.56 to 2.94 Å (of which 2 Nb are now 3.68 Å away and 1 O is now 4.25 Å away), and lies 1.8 Å off the site.", "With self-interaction taken out, the study in r²SCAN traps a hole 0.59 eV from the valence-band top, at a charge of 0. Methods can differ by half an eV or more on such a carrier, even on one structure.", "The charge 0 is stable by only 0.05 eV, which is within this method's error, so it may not be stable at all.", "The remaining notes are on the crystal's structure and ground state.", "At its size, the gap in r²SCAN is typically 20 to 40% too narrow, by our tests, and can be under half the real one."]}, "run_times": {"this_property": ["Our DFT code, r²SCAN DFPT permittivity and Born charges with their ground state (28 atoms, 60 k-points, further k-points of its own for the field's response): 1.7 min on 16 vCPUs (Intel Xeon).", "Our DFT code, RPA@r²SCAN dielectric matrix at one q-point with its ground state (28 atoms, 2 k-points, 1,671 empty bands, 150 eV screening cutoff): 2.5 min on 16 vCPUs (Intel Xeon).", "Our DFT code, DD-RSH-CAM single point (28 atoms, 36 k-points): 2.4 min on 32 vCPUs (Intel Xeon).", "Our DFT code, DD-RSH-CAM's screened stand-in single point with band energies (28 atoms, 36 k-points, bands at 1 k-point): 3.9 min on 32 vCPUs (Intel Xeon).", "Our DFT code, r²SCAN single point (28 atoms, 24 k-points): 14 s on 4 vCPUs (Intel Xeon).", "Our DFT code, HSE06 single point with band energies (28 atoms, 36 k-points, bands at 1 k-point): 2.5 min on 32 vCPUs (Intel Xeon).", "Our DFT code, HSE06 single point (28 atoms, 36 k-points): 2.1 min on 32 vCPUs (Intel Xeon).", "Our DFT code, r²SCAN single point with band energies (28 atoms, 64 k-points, bands at 4 k-points): 37 s on 4 vCPUs (Intel Xeon).", "Our DFT code, r²SCAN DFPT Γ-point phonons, permittivity and Born charges with their ground state (28 atoms, 60 k-points, further k-points of its own for the field's response): 2.8 min on 16 vCPUs (AMD EPYC).", "pydefect, finite-size charge corrections, 41 runs: 2 to 4 s each on 4 vCPUs, summing to 2.0 min.", "Its runs, timed or not, include those on the perfect crystal, and the semilocal search for the defect's structures."]}}